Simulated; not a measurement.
{"formula": "CaMg4Ag2", "space_group": "P4_2/mnm", "property": "plasma frequency and Fermi velocity", "method": {"name": "r²SCAN", "program": "The DFT code and BoltzTraP2 26.3.1", "known_error": "In our tests on 28 metals, its plasma frequencies missed the measured ones by 13% in the median and were mostly too high, most of all in the magnets Fe and FeSn, at 1.7 and 2.6 times the measured."}, "notes": ["BoltzTraP2 interpolated the bands from 1134 irreducible k-points. The sums over the Fermi surface are at 300 K, without spin–orbit coupling. The plasma frequency is Drude's, unscreened. All electrons are taken to have one mean free path λ, which isn't calculated. Correlations that make electrons heavier are left out."], "structure": {"cell": {"a": 8.262, "c": 4.66}, "sites": [["Ca", "2a", 0, 0, 0], ["Mg", "8i", 0.1559, 0.593, 0], ["Ag", "4f", 0.2749, 0.2749, 0]], "relaxed_in": "r²SCAN", "starting_structure": "a calculated one from the Alexandria database"}, "values": {"plasma_frequency_eV": 5.5, "rms_fermi_velocity_1e5_m_per_s": 8.32, "resistivity_times_mean_free_path_1e-16_ohm_m2": 14.2, "lowest_plasma_frequency_eV": 5.3, "highest_plasma_frequency_eV": 5.87, "resistivity_times_mean_free_path_along_best_axis_1e-16_ohm_m2": 12.5, "resistivity_times_mean_free_path_along_worst_axis_1e-16_ohm_m2": 15.3}, "ground_state": {"method": "r²SCAN", "program": "dft", "energy_above_hull_meV_per_atom": 8, "magnetic_order": "none"}, "notes_on_the_results": {"notes": ["The plasma frequency is 5.30 eV in the ab plane and 5.87 along c, with a root mean square of 5.50. On their own k-mesh, these sums have 0.38 states per eV and atom at the Fermi level.", "The resistivity times λ is 15.3 × 10⁻¹⁶ Ω m² in the ab plane and 12.5 along c, with a harmonic mean of 14.2."]}, "run_times": {"this_property": ["r²SCAN single point with band energies, 9 runs (14 atoms, 160 k-points): from 11 s (bands at 36 k-points) to 40 s (bands at 1,134 k-points) on 16 vCPUs (AMD EPYC), summing to 3.2 min.", "BoltzTraP2, band interpolation and Boltzmann transport, 5 runs (14 atoms, 8 bands): from 7 s (36 irreducible k-points) to 20 s (1,134 irreducible k-points) on 4 vCPUs (AMD EPYC), summing to 60 s.", "Together these used 56 vCPU-minutes."]}}